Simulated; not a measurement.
{"formula": "AlSb", "space_group": "F-43m", "property": "a dopant's or impurity's charge states, levels and formation energy", "of": {"defect": "interstitial P"}, "series": ["Guests between the atoms in AlSb (F-43m)", "P between the atoms in different crystals"], "results": {"r²SCAN+rVV10": {"method": {"name": "r²SCAN+rVV10 supercell at one k-point, searched from several starting structures in PBEsol, corrected for its size, and set against HSE06's band edges, with the energies of the states that are stable or nearly so from a larger supercell of 128 atoms at four k-points", "program": "VASP 6.6.1 for the supercells and the alignment of the band edges, and our DFT code for the host's permittivities, gap in HSE06 and competing phases, with our own scripts for the search, the relaxations and the size correction", "known_error": "As it's run here, against 10 measured levels of interstitials (all in Si or Ge), this method was 0.08 eV off on average, or 7% of the gap (18% at worst), where guessing mid-gap is 27% off. Any that it didn't find in the gap (2) count as at its edge. That passed our mark. The tests of the method as it's run here weren't blind: the calculation, and our rules for which values count, were refined after results on those cases had been seen, though nothing was fitted to them. Formation energies were checked only for 8 interstitial 3d metals in Si, and were 0.43 eV (16%) from measured ones on average, and mostly too low.", "formation_energies": "They are VASP's, all raised by 0.01 eV, which is our DFT code's difference from it on single points at a charge of −1, each with its own elements. That is because VASP's PAW files here are lighter."}, "values": {"host_band_gap_in_HSE06_eV": 1.76, "stable_charges": [1, 0, -1], "transition_levels": [{"charges": "+1/0", "above_valence_band_eV": 0.66, "below_conduction_band_eV": 1.1}, {"charges": "0/-1", "above_valence_band_eV": 0.74, "below_conduction_band_eV": 1.02}], "formation_energy_with_fermi_level_at_valence_band_top_eV": {"+1": 2.85, "0": 3.51, "-1": 4.25, "-2": 6.72, "-3": 8.63}, "formation_energy_with_fermi_level_in_mid_gap_eV": 3.37, "growth_for_these_energies": {"favours_the_defect": "most", "chemical_potentials_from_elements_at_0_K_eV": {"P": -0.98}, "in_equilibrium_with": ["elemental Sb", "solid AlP from the Materials Project"]}, "unpaired_electrons": {"+1": 0, "0": 1, "-1": 0}}, "bader_charges": {"method": "Bader's partition of r²SCAN+rVV10's density in our DFT code, on VASP's structures and spins, in units of e. They are usually much smaller than formal charges.", "by_the_cell's_charge": {"+1": {"guest": -1.11, "nearest_neighbours": [{"element": "Al", "count": 1, "mean_charge": 1.87, "in_the_perfect_crystal": 1.84}, {"element": "Sb", "count": 2, "mean_charge": -1.12, "in_the_perfect_crystal": -1.84}]}, "0": {"guest": -1.63, "nearest_neighbours": [{"element": "Al", "count": 3, "mean_charge": 1.9, "in_the_perfect_crystal": 1.84}, {"element": "Sb", "count": 1, "in_the_perfect_crystal": -1.84}]}, "−1": {"guest": -1.72, "nearest_neighbours": [{"element": "Al", "count": 3, "mean_charge": 1.94, "in_the_perfect_crystal": 1.84}, {"element": "Sb", "count": 1, "mean_charge": -1.13, "in_the_perfect_crystal": -1.84}]}}}, "second_code": {"method": "Our DFT code repeated the stable states in r²SCAN+rVV10 as single points on VASP's structures and spins, with its own PAW files and its own energies of the elements. It then searched each for a lower electronic state, with the spin free and the atoms held. The structures, the band edges, any change in a larger supercell and any hydrogen-like estimate are taken from the first calculation, so those aren't checked.", "levels_above_valence_band": {"(+1/0)": {"VASP_eV": 0.66, "dft_eV": 0.69, "difference_as_percent_of_the_gap": 2.1}, "(0/−1)": {"VASP_eV": 0.74, "dft_eV": 0.75, "difference_as_percent_of_the_gap": 0.5}}, "formation_energy_from_the_elements_in_mid_gap": {"VASP_eV": 2.38, "dft_eV": 2.39, "difference_as_percent": 0.6}, "search_by_charge": {"+1": "It found no state more than 0.05 eV lower.", "0": "It found no state more than 0.05 eV lower.", "−1": "It found no state more than 0.05 eV lower."}}, "g0w0": {"method": "Our DFT code ran G₀W₀ from r²SCAN, without spin–orbit coupling, on the host's own cell, with a k-mesh of 4×4×4, and on the defect's closed shells, with the supercell's 54 sites and one k-point. A closed shell's quasiparticle gives the level with the atoms held, and our own code corrects that for the cell's size, taking its charge as a point. VASP's energy of the relaxation that follows is added where an electron leaves, and subtracted where one arrives. A level that takes several electrons at once is the mean of its steps. These levels weren't converged in the cell's size or checked against measurements, and a d or f level can depend strongly on the functional from which G₀W₀ starts.", "host's_gap_eV": 1.95, "levels": {"(+1/0)": {"r²SCAN+rVV10's_level_as_percent_of_HSE06's_gap": 37, "as_percent_of_its_gap": 39, "steps": [{"from_charge": 1, "to_charge": 0, "G₀W₀'s_level_with_the_atoms_held_eV": 1.38, "r²SCAN+rVV10's_relaxation_energy_eV": 0.79, "change_in_a_larger_supercell_eV": 0.17}]}, "(0/−1)": {"r²SCAN+rVV10's_level_as_percent_of_HSE06's_gap": 42, "as_percent_of_its_gap": 39, "steps": [{"from_charge": -1, "to_charge": 0, "G₀W₀'s_level_with_the_atoms_held_eV": 0.6, "r²SCAN+rVV10's_relaxation_energy_eV": 0.16, "change_in_a_larger_supercell_eV": 0.01}]}}}}, "HSE06": {"method": {"name": "HSE06 supercell at one k-point, with the atoms relaxed from where r²SCAN+rVV10 left them after a search in PBEsol, and corrected for its size, with r²SCAN+rVV10's changes of energy in a larger supercell of 128 atoms at four k-points", "program": "Our DFT code, after the semilocal runs in VASP 6.6.1, with our own scripts for the search, the relaxations and the size correction", "known_error": "As it's run here, against 9 measured levels of interstitials (all in Si or Ge), this method was 0.13 eV off on average, or 12% of the gap (28% at worst), where guessing mid-gap is 26% off. Any that it didn't find in the gap (2) count as at its edge. That missed our pass mark, since it lacked over a fifth of the levels. It gave no value for 1 more. The tests of the method as it's run here weren't blind: the calculation, and our rules for which values count, were refined after results on those cases had been seen, though nothing was fitted to them."}, "values": {"host_band_gap_eV": 1.76, "stable_charges": [1, -1], "further_charges_may_be_stable": true, "transition_levels": [{"charges": "+1/-1", "above_valence_band_eV": 0.68, "below_conduction_band_eV": 1.08}]}}, "DD-RSH-CAM": {"method": {"name": "DD-RSH-CAM supercell at one k-point, with the atoms relaxed from where r²SCAN+rVV10 left them after a search in PBEsol, and corrected for its size, with r²SCAN+rVV10's changes of energy in a larger supercell of 128 atoms at four k-points", "program": "Our DFT code, after the semilocal runs in VASP 6.6.1, with our own scripts for the search, the relaxations and the size correction", "known_error": "As it's run here, against 9 measured levels of interstitials (all in Si or Ge), this method was 0.23 eV off on average, or 20% of the gap (54% at worst), and mostly too high, where guessing mid-gap is 26% off. Any that it didn't find in the gap (2) count as at its edge. That missed our pass mark, since it lacked over a fifth of the levels. It gave no value for 1 more. The tests of the method as it's run here weren't blind: the calculation, and our rules for which values count, were refined after results on those cases had been seen, though nothing was fitted to them."}, "values": {"host_band_gap_eV": 1.79, "stable_charges": [1, -1], "further_charges_may_be_stable": true, "transition_levels": [{"charges": "+1/-1", "above_valence_band_eV": 0.7, "below_conduction_band_eV": 1.09}]}}}, "formation_energy_from_the_elements_in_mid_gap": {"about": "The guest comes from its element at 0 K, and any atom that it replaces returns to its own, so no compound limits their chemical potentials. The Fermi level is in the middle of HSE06's gap, and each method has its own lowest charge there. The elements have r²SCAN's structures and magnetic orders in each method, but for weak moments and moves worth under 0.05 eV, and any change that r²SCAN found in a larger supercell is added in each. Unless it's noted otherwise, the r²SCAN and rev-vdW-DF2 values are VASP's, shifted by our DFT code's difference from it on single points in r²SCAN. The HSE06 value comes from the same code and supercells as its levels, with no dispersion forces. The rev-vdW-DF2 value comes from single points in VASP on r²SCAN's structures and spins, at each charge within 0.5 eV of the lowest in r²SCAN. HSE06's and rev-vdW-DF2's formation energies haven't been checked against measurements.", "r²SCAN+rVV10": {"program": "VASP, shifted towards our DFT code", "charge": -1, "energy_eV": 2.39}, "HSE06": {"program": "our DFT code", "charge": -1, "energy_eV": 2.41, "by_charge_with_fermi_level_at_valence_band_top_eV": {"+1": 1.93, "−1": 3.29}}, "rev-vdW-DF2": {"program": "VASP, shifted towards our DFT code", "charge": -1, "energy_eV": 2.16}, "agreement": {"on_the_sign": "they agree", "spread_eV": 0.25, "spread_as_percent_of_the_mean_size": 11}}, "explaining_quantities": {"about": "These are for the first supercell, and the charges that came out stable, except those whose energy is only an estimate. Each functional relaxes from the last one's structure, and stops once it's predicted to gain under 8 meV more (16 in r²SCAN, after its first step), so distances may be a few hundredths of an Å off its own minimum, or still the last one's. One k-point can split bonds that should be equal, by as much as 6% for a soft centre in a narrow gap, and so a splitting of that size doesn't show a real distortion. A guest's move off its site may be false too. Orbitals are Kohn–Sham ones at the supercell's one k-point, which misses the band edges, and count from that functional's own valence-band top with no correction for the cell's charge, so they aren't transition levels. The nearest atoms needn't all be bonded.", "host_band_edges_on_r²SCAN+rVV10's_structure_with_the_mean_potentials_aligned": {"r²SCAN+rVV10": {"valence_band_top_eV": 0.0, "conduction_band_bottom_eV": 1.42}, "HSE06": {"valence_band_top_eV": -0.26, "conduction_band_bottom_eV": 1.49}}, "host_static_permittivity_in_r²SCAN_principal_values": [11.5, 11.5, 11.5], "r²SCAN+rVV10": {"moments_and_shares": "within VASP's atomic spheres", "by_charge": {"+1": {"nearest_atoms_Å": {"Al": [2.23, 3.04], "Sb": [2.54, 2.62]}, "largest_move_of_a_host_atom_Å": 0.71, "the_cell's_moment_μB": 0, "highest_filled_orbital": {"eV": -0.17, "percent_on_the_guest": 1}, "lowest_empty_orbital": {"eV": 1.07, "percent_on_the_guest": 29}}, "0": {"nearest_atoms_Å": {"Al": [2.32, 2.49, 2.52], "Sb": [2.58]}, "largest_move_of_a_host_atom_Å": 1.45, "the_cell's_moment_μB": 1, "moment_on_the_guest_μB": 0.08, "highest_filled_orbital": {"eV": 0.0, "percent_on_the_guest": 12}, "lowest_empty_orbital": {"eV": 0.43, "percent_on_the_guest": 16}}, "-1": {"nearest_atoms_Å": {"Al": [2.26, 2.49, 2.5], "Sb": [2.65]}, "largest_move_of_a_host_atom_Å": 1.39, "the_cell's_moment_μB": 0, "highest_filled_orbital": {"eV": 0.27, "percent_on_the_guest": 19}, "lowest_empty_orbital": {"eV": 1.83, "percent_on_the_guest": 0}}}}, "HSE06": {"moments_and_shares": "Hirshfeld's and Voronoi's, in our DFT code", "by_charge": {"+1": {"nearest_atoms_Å": {"Al": [2.24, 3.05], "Sb": [2.53, 2.61]}, "largest_move_of_a_host_atom_Å": 0.72, "the_cell's_moment_μB": 0, "highest_filled_orbital": {"eV": -0.22, "percent_on_the_guest": 1}, "lowest_empty_orbital": {"eV": 1.49, "percent_on_the_guest": 21}}, "-1": {"nearest_atoms_Å": {"Al": [2.27, 2.49, 2.5], "Sb": [2.63]}, "largest_move_of_a_host_atom_Å": 1.39, "the_cell's_moment_μB": 0, "highest_filled_orbital": {"eV": 0.28, "percent_on_the_guest": 16}, "lowest_empty_orbital": {"eV": 2.17, "percent_on_the_guest": 1}}}}, "DD-RSH-CAM": {"moments_and_shares": "Hirshfeld's and Voronoi's, in our DFT code", "by_charge": {"+1": {"nearest_atoms_Å": {"Al": [2.24, 3.04], "Sb": [2.53, 2.61]}, "largest_move_of_a_host_atom_Å": 0.72, "the_cell's_moment_μB": 0, "highest_filled_orbital": {"eV": -0.22, "percent_on_the_guest": 1}, "lowest_empty_orbital": {"eV": 1.54, "percent_on_the_guest": 20}}, "-1": {"nearest_atoms_Å": {"Al": [2.27, 2.49, 2.5], "Sb": [2.63]}, "largest_move_of_a_host_atom_Å": 1.39, "the_cell's_moment_μB": 0, "highest_filled_orbital": {"eV": 0.26, "percent_on_the_guest": 16}, "lowest_empty_orbital": {"eV": 2.2, "percent_on_the_guest": 1}}}}}, "structure": {"host": {"relaxed_in": "r²SCAN+rVV10", "relaxed_by": "our DFT code", "cell": {"a": 6.158}, "sites": [["Al", "4a", 0, 0, 0], ["Sb", "4c", 0.25, 0.25, 0.25]], "starting_structure": "a measured one from the Crystallography Open Database"}, "defect_in_r²SCAN+rVV10": {"supercell_vectors_Å": [[9.237, 0.0, -9.237], [0.0, 9.237, -9.237], [9.237, 9.237, 0.0]], "the_16_nearest_atoms_from_the_guest_by_charge_Å": {"+1": [["Al", 1.98, 0.93, 0.44], ["Sb", -0.58, -0.7, 2.37], ["Sb", -0.33, 2.46, -0.85], ["Al", -1.96, -2.23, 0.67], ["Al", -1.86, 0.88, -2.4], ["Al", 1.34, -2.1, -2.35], ["Sb", 3.27, -0.71, -1.1], ["Sb", -3.44, -0.64, -0.87], ["Sb", -0.22, -3.63, -0.82], ["Sb", -0.21, -0.59, -3.89], ["Al", -1.86, 1.08, 3.8], ["Sb", 2.88, 2.49, 2.28], ["Al", -1.78, 4.01, 0.76], ["Al", 1.31, -2.14, 3.71], ["Sb", -3.4, 2.49, 2.19], ["Al", 1.41, 3.91, -2.42]], "0": [["Al", 0.73, 2.07, -0.73], ["Al", -2.17, -0.97, -0.74], ["Al", 0.69, -1.03, 2.2], ["Sb", -1.81, 0.13, 1.83], ["Sb", 2.26, 0.46, -2.23], ["Sb", 2.29, -2.64, 0.83], ["Sb", -0.8, -2.66, -2.28], ["Al", 0.73, -1.07, -3.78], ["Al", 3.81, -1.08, -0.71], ["Sb", -0.87, 3.57, -2.21], ["Al", 0.74, -4.17, -0.71], ["Sb", 2.25, 3.58, 0.86], ["Al", -2.69, 2.4, 2.6], ["Sb", 2.22, 0.47, 3.85], ["Sb", -3.86, 0.49, -2.23], ["Sb", -3.83, -2.56, 0.81]], "-1": [["Al", 0.65, 2.07, -0.64], ["Al", 0.58, -0.95, 2.23], ["Al", -2.25, -0.95, -0.56], ["Sb", -1.86, 0.16, 1.87], ["Sb", 2.17, 0.46, -2.18], ["Sb", -0.93, -2.64, -2.16], ["Sb", 2.18, -2.63, 0.91], ["Al", 0.63, -1.09, -3.69], ["Al", 3.7, -1.09, -0.64], ["Sb", -0.95, 3.56, -2.12], ["Sb", 2.12, 3.57, 0.96], ["Al", 0.64, -4.17, -0.64], ["Al", -2.66, 2.41, 2.64], ["Sb", -3.94, 0.46, -2.12], ["Sb", 2.13, 0.47, 3.94], ["Sb", -0.81, -2.62, 3.94]]}}}, "notes": {"on all the methods": ["Charges from +1 to −3 were calculated, in a supercell of 54 atoms whose images lie 13.1 Å apart. There, at one mean-value k-point, away from Γ, VASP relaxed 68 defect structures with PBEsol, and then, with r²SCAN+rVV10, the best at each charge that the defect held. A relaxation stops, often at its first step in the second functional, once it is predicted to gain under 4 meV more in the first or 8 meV in the second (16 after its first step), and that gain is counted. One that runs out of steps may have up to 50 meV left. The size correction (after Kumagai and Oba) uses a static permittivity of 11.5. Of the structures in PBEsol, 36 began from random places, at charges of +1, 0 and −1. Where PBEsol left other forms near the best there, the lowest few were relaxed in r²SCAN+rVV10 too. Last, seven in PBEsol began from the best structure of a nearby charge. That stage, with its finds carried to nearby charges, lowered the first supercell's own state by 0.07 eV at +1. Since the first supercell's size can decide between close structures, one more of them, at a charge of +1, was relaxed in r²SCAN+rVV10 in a larger one too. No clearly lower state came of that.", "Only its likeliest places and some random ones were calculated, so a lower one may have been missed.", "A guest that takes a host atom's site, and leaves that atom between the others, can count as this defect too, but the search often misses such forms. The values aren't compared with those of the two as separate defects, which may cost less.", "Only the nearest neighbours are listed, so longer bonds may be left out.", "Every value leaves out spin–orbit coupling, which in r²SCAN+rVV10 narrows the host's gap by 0.21 eV (14%).", "The host was relaxed with its symmetry kept. On a coarser k-mesh that both codes took, VASP's gap with the supercell's PAW files differs from our DFT code's in HSE06 by +0.052 eV (+3.0%), and in DD-RSH-CAM by +0.204 eV (+11.4%). The conduction-band bottom is set by our DFT code's gap, so depths below it from VASP's cells would change by as much against VASP's own.", "DD-RSH-CAM's share of exact exchange comes from the electronic permittivity in r²SCAN, and wasn't made self-consistent. Fitted to the screening in the random-phase approximation on r²SCAN's bands, its inverse range is 1.14 Å⁻¹.", "The search can still miss a lower structure. In 91 settled defects of a random sample, twelve further random starting structures at each charge that they held lowered the least energy at some Fermi level by over 0.1 eV in 11, in r²SCAN's first supercell. The median of those falls was 0.4 eV (17% of the gap), and the largest 1.9 eV. Counting unstable charges too, 27 of 424 states fell by over 0.1 eV. This record's values include no such further random structures.", "At a charge of +1, the stage with random starts replaced the search's earlier state, for a gain of under 0.5 eV. That earlier state may not have gone on to any larger supercell or hybrid, where it could be the lower. ", "To scale any error here, 0.1 eV is 5.7% of this crystal's gap in HSE06. The tests and other runs of ours that the methods' notes cite mostly used earlier builds of the programs."], "on r²SCAN+rVV10": ["Aligned by the mean electrostatic potential, HSE06's valence-band top lies 0.26 eV below r²SCAN+rVV10's, and its conduction-band bottom 0.07 eV above r²SCAN+rVV10's, whose gap is 1.42 eV with the supercell's settings. Unless it is said below, a deep level stays put while those edges move, so its depth changes by that edge's shift.", "With r²SCAN+rVV10, VASP also relaxed the states that are stable or nearly so in a larger supercell, of 128 atoms whose images lie 17.4 Å apart, and corrected them likewise. That changed their energies by +0.08 eV at +1, +0.25 eV at 0, +0.35 eV at 0 with the hole trapped and +0.26 eV at −1. In that cell they and the perfect crystal were last relaxed with four k-points in place of one, which by itself changed their energies by up to 0.18 eV, except that a state with a trapped or a widely spread carrier kept one, and takes that change from a state without it. The results include those changes, while the structures and the relaxation that follows a capture are the first cell's. Any other charge takes the change of the nearest one that was repeated without a trapped carrier. Counting from the valence-band top, the first cell alone gave (+1/0) at 0.49 eV; (0/−1) at 0.73 eV. A still larger cell might move (+1/0) and the formation energy by up to as much again, either way.", "At a charge of −1, it has 3 Al at 2.26 to 2.50 Å and 1 Sb at 2.65 Å, and one Sb atom has moved 1.4 Å away from it, and two Sb have formed a bond of 3.12 Å. At a charge of 0, with one unpaired electron and 54% of the atoms' spin on one Sb and one P, it has 3 Al at 2.32 to 2.52 Å and 1 Sb at 2.58 Å, and one Sb atom has moved 1.4 Å away from it, and two Sb have formed a bond of 3.15 Å. At a charge of +1, it has 1 Al at 2.23 Å and 2 Sb at 2.54 to 2.62 Å, and one Al atom has moved 0.7 Å away from it.", "From its element at 0 K, whatever else that would form, it costs 0.98 eV less.", "The atoms then move, by 2.8 amu^½ Å in mass-weighted distance, and give 0.19 eV to phonons, so the emission peaks at 0.83 eV. Of that relaxation, 0.04 eV is the correction for the cell's size, mostly for the ions' polarisation beyond it. The motion and its forces are only those within the cell. By the forces that set off that motion, the phonons' mean energy is 31 meV, and so the Huang–Rhys factor is 6.1. That makes the band 0.18 eV wide at half its height in the cold, and 0.25 eV at 300 K. The two states' parabolas cross 0.91 eV up, which is the classical barrier to capture without light. Any error in HSE06's gap passes into these energies. Stiff modes rule the phonons' mean energy, so the Huang–Rhys factor is a lower bound. In our tests of an earlier version of this method in GaN, emission peaks were 0.15 to 0.9 eV too low, or 4 to 26% of its gap.", "The charge 0 is stable by only 0.04 eV, which is within this method's error, so it may not be stable at all.", "The chemical potentials rest on energies at 0 K in r²SCAN+rVV10, by our DFT code, of the elements, the host and any competing phases, each relaxed within its symmetry and searched for lower magnetic states in small cells. Those phases were picked from lists of known and predicted crystals by earlier calculations and learned potentials' estimates, so one may have been missed. Unmeasured cells that seem to be only the host with a little of the guest weren't counted."], "on HSE06": ["Our DFT code then relaxed the perfect cell and six of the defect's structures in HSE06, on the same lattice but without dispersion forces. The perfect cell's atoms hardly moved. The valence-band top is the perfect cell's highest level, moved by HSE06's step from its k-point to the true top, and the gap of 1.8 eV is HSE06's by our DFT code.", "At each structure's end our DFT code searched for a lower electronic state, with the net spin free. The atoms were held in that search, so it can miss a state that is lower only once they have moved. For the states that count it found none more than 0.03 eV lower.", "With r²SCAN+rVV10, VASP also relaxed the states that are stable or nearly so in a larger supercell, of 128 atoms whose images lie 17.4 Å apart, and corrected them likewise. That changed their energies by +0.08 eV at +1, +0.25 eV at 0 and +0.26 eV at −1. In that cell they and the perfect crystal were last relaxed with four k-points in place of one, which by itself changed their energies by up to 0.18 eV, except that a state with a trapped or a widely spread carrier kept one, and takes that change from a state without it. HSE06 wasn't run in that cell, and its energies at those charges are given the same changes. A still larger cell might move a level by up to as much again, either way. Any other charge takes the change of the nearest one that was repeated without a trapped carrier. Where its own hole is spread and not trapped, that state takes the change of the one without it.", "As the Fermi level rises through the gap, the defect's charge goes from +1 to −1. (+1/−1) lies 0.68 eV above the valence-band top and 1.08 eV below the conduction-band bottom. It takes more than one electron at once, but there the charge 0 lies 0.01 eV higher, so near that a negative U isn't shown.", "Counting from the valence-band top, the study from r²SCAN+rVV10's energies, in the same gap, has (+1/0) at 0.66 eV; (0/−1) at 0.74 eV.", "At a charge of −1, it has 3 Al at 2.27 to 2.50 Å and 1 Sb at 2.63 Å, and one Sb atom has moved 1.4 Å away from it, and two Sb have formed a bond of 3.13 Å. At a charge of +1, it has 1 Al at 2.24 Å and 2 Sb at 2.53 to 2.61 Å, and one Al atom has moved 0.7 Å away from it.", "The defect's own relaxation in HSE06 gained 0.01 eV at +1, 0.02 eV at 0, 0.01 eV at −1, 0.00 eV at −2 and 0.00 eV at −3.", "The following capture's numbers are only for information, and aren't settled, since one of its two states isn't counted as stable. At a charge of +1 the defect can capture an electron from the conduction-band bottom, which frees 1.06 eV. The atoms then rearrange, by 18.4 amu^½ Å in mass-weighted distance, and give 0.77 eV to phonons, so the emission peaks at 0.29 eV. Of that relaxation, 0.02 eV is the correction for the cell's size, mostly for the ions' polarisation beyond it. The motion and its forces are only those within the cell. An atom moves by 1.5 Å or more, even to the nearest copy of the final structure. Any error in HSE06's gap passes into these energies. So this capture's relaxation probably includes a step from one well to another, which one pair of parabolas doesn't describe, and no phonon energy, Huang–Rhys factor, barrier or width is given. This capture is at the level (+1/0), 0.70 eV above the valence-band top and 1.06 eV below the conduction-band bottom. That isn't among the levels above, since the state at a charge of 0 misses being stable by 0.01 eV where it comes nearest. In that state, with one unpaired electron and 47% of the atoms' spin on one Sb and one P, it has 3 Al at 2.32 to 2.53 Å and 1 Sb at 2.55 Å, and one Sb atom has moved 1.5 Å away from it, and two Sb have formed a bond of 3.16 Å."], "on DD-RSH-CAM": ["Our DFT code then relaxed the perfect cell and six of the defect's structures in DD-RSH-CAM, on the same lattice but without dispersion forces. The perfect cell's atoms hardly moved. The valence-band top is the perfect cell's highest level, moved by DD-RSH-CAM's step from its k-point to the true top, and the gap of 1.8 eV is DD-RSH-CAM's by our DFT code. DD-RSH-CAM's share of exact exchange falls from 100% at short range to 10% at long range, which is the inverse of the crystal's electronic permittivity, and is half way between at 0.4 Å.", "At each structure's end our DFT code searched for a lower electronic state, with the net spin free. The atoms were held in that search, so it can miss a state that is lower only once they have moved. For the states that count it found none more than 0.03 eV lower.", "With r²SCAN+rVV10, VASP also relaxed the states that are stable or nearly so in a larger supercell, of 128 atoms whose images lie 17.4 Å apart, and corrected them likewise. That changed their energies by +0.08 eV at +1, +0.25 eV at 0 and +0.26 eV at −1. In that cell they and the perfect crystal were last relaxed with four k-points in place of one, which by itself changed their energies by up to 0.18 eV, except that a state with a trapped or a widely spread carrier kept one, and takes that change from a state without it. DD-RSH-CAM wasn't run in that cell, and its energies at those charges are given the same changes. A still larger cell might move a level by up to as much again, either way. Any other charge takes the change of the nearest one that was repeated without a trapped carrier. Where its own hole is spread and not trapped, that state takes the change of the one without it.", "As the Fermi level rises through the gap, the defect's charge goes from +1 to −1. (+1/−1) lies 0.70 eV above the valence-band top and 1.09 eV below the conduction-band bottom. It takes more than one electron at once, but there the charge 0 lies 0.01 eV higher, so near that a negative U isn't shown.", "Counting from the valence-band top, the study from r²SCAN+rVV10's energies, in HSE06's gap of 1.8 eV, has (+1/0) at 0.66 eV; (0/−1) at 0.74 eV.", "At a charge of −1, it has 3 Al at 2.27 to 2.50 Å and 1 Sb at 2.63 Å, and one Sb atom has moved 1.4 Å away from it, and two Sb have formed a bond of 3.13 Å. At a charge of +1, it has 1 Al at 2.24 Å and 2 Sb at 2.53 to 2.61 Å, and one Al atom has moved 0.7 Å away from it.", "At a charge of −3 it can rearrange, but the best such structure that was found misses being stable by 0.79 eV where it comes nearest: it has 4 Al at 2.37 Å.", "The defect's own relaxation in DD-RSH-CAM gained 0.01 eV at +1, 0.01 eV at 0, 0.00 eV at −1, 0.00 eV at −2 and 0.00 eV at −3.", "The following capture's numbers are only for information, and aren't settled, since one of its two states isn't counted as stable. At a charge of +1 the defect can capture an electron from the conduction-band bottom, which frees 1.08 eV. The atoms then rearrange, by 18.5 amu^½ Å in mass-weighted distance, and give 0.76 eV to phonons, so the emission peaks at 0.32 eV. Of that relaxation, 0.02 eV is the correction for the cell's size, mostly for the ions' polarisation beyond it. The motion and its forces are only those within the cell. An atom moves by 1.5 Å or more, even to the nearest copy of the final structure. Any error in DD-RSH-CAM's gap passes into these energies. So this capture's relaxation probably includes a step from one well to another, which one pair of parabolas doesn't describe, and no phonon energy, Huang–Rhys factor, barrier or width is given. This capture is at the level (+1/0), 0.71 eV above the valence-band top and 1.08 eV below the conduction-band bottom. That isn't among the levels above, since the state at a charge of 0 misses being stable by 0.01 eV where it comes nearest. In that state, with one unpaired electron and 46% of the atoms' spin on one Sb and one P, it has 3 Al at 2.31 to 2.52 Å and 1 Sb at 2.56 Å, and one Sb atom has moved 1.5 Å away from it, and two Sb have formed a bond of 3.16 Å."]}, "run_times": ["HSE06 single point, with a search for lower states, in our DFT code (54 atoms): 125 s on 8 vCPUs (AMD EPYC).", "HSE06 relaxation, with a search for lower states, in our DFT code, 2 runs (54 to 55 atoms): 87 to 263 s each on 8 vCPUs (AMD EPYC).", "HSE06 band edges of the host in our DFT code (2 atoms): 5 s on 16 vCPUs (AMD EPYC).", "HSE06 relaxation, with a search for lower states, in our DFT code, 6 runs (55 atoms): 11 to 16 s each on one H200.", "DD-RSH-CAM single point, with a search for lower states, in our DFT code (54 atoms): 146 s on 8 vCPUs (AMD EPYC).", "DD-RSH-CAM relaxation, with a search for lower states, in our DFT code, 2 runs (54 to 55 atoms): 109 to 1,198 s each on 8 vCPUs (AMD EPYC, Intel Xeon).", "DD-RSH-CAM band edges of the host in our DFT code (2 atoms): 6 s on 16 vCPUs (AMD EPYC).", "DD-RSH-CAM relaxation, with a search for lower states, in our DFT code, 6 runs (55 atoms): 16 to 22 s each on one H200.", "HSE06 single point, with a search for lower states, in our DFT code (55 atoms): 14 s on one H200.", "DD-RSH-CAM single point, with a search for lower states, in our DFT code (55 atoms): 15 s on one H200.", "HSE06 single point of a reference in our DFT code (4 atoms): 9 s on 8 vCPUs (AMD EPYC).", "r²SCAN+rVV10 single point, with a search for lower states, in our DFT code, 4 runs (54 to 55 atoms): 26 to 77 s each on 8 vCPUs (AMD EPYC, Intel Xeon).", "r²SCAN+rVV10 single point of a reference in our DFT code (4 atoms): 4 s on 8 vCPUs (Intel Xeon).", "G₀W₀ of the host in our DFT code (2 atoms): 7 s on 16 vCPUs (AMD EPYC).", "G₀W₀ of a doped supercell in our DFT code, 2 runs (55 atoms): 88 to 108 s each on 16 vCPUs (Intel Xeon)."]}